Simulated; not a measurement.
{"formula": "MnCuAl2", "space_group": "P4/mmm", "property": "magnetic moments under pressure", "method": {"name": "r²SCAN, from cells of slightly less and more volume with the shape and atoms relaxed, at 0 K", "program": "dft", "known_error": "In our tests of r²SCAN on three strongly magnetic metals, the net moment's fall with pressure was within 12% of the measured one in two of them, but three times too small in YFe₂, and in 29 crystals whose d ln m/d ln V was 1 or more, another meta-GGA found no magnetic order in half, and typically differed by a factor of two in the rest."}, "notes": ["The remaining notes are on the crystal's structure and ground state.", "r²SCAN can give a metal moments that are too large, or that the real one lacks, and can choose the wrong order."], "structure": {"cell": {"a": 3.915, "c": 3.468}, "sites": [["Mn", "1a", 0, 0, 0], ["Cu", "1c", 0.5, 0.5, 0], ["Al", "2e", 0, 0.5, 0.5]], "relaxed_in": "r²SCAN", "starting_structure": "a calculated one from the Alexandria database"}, "values": {"log_moment_slope_with_log_volume": 1.19, "hydrostatic_bulk_modulus_GPa": 114}, "ground_state": {"method": "r²SCAN", "program": "dft", "energy_above_hull_meV_per_atom": 0, "magnetic_order": "ferromagnetic"}, "notes_on_the_results": {"notes": ["With 2% less and more volume (steps of 0.02 in ln V), and the shape and atoms relaxed, in the same magnetic order, the pressure changes by +2.40 and −2.18 GPa, which is a bulk modulus of 114 GPa. Each 1% of volume changes a by 0.26% and c by 0.47%.", "The integral of the spin density's size, which is 0.91 μB per atom, changes by −2.39% when squeezed and by +2.36% when stretched, so d ln m/d ln V is 1.19. The net moment changes by −0.060 and +0.061 μB per formula unit.", "The remaining notes are on the crystal's structure and ground state.", "The crystal's relaxation began in space group Cmmm with 4 atoms in the primitive cell, and ended within 0.03 Å of the higher symmetry of space group P4/mmm."]}, "run_times": {"this_property": ["r²SCAN relaxation in a fixed cell, 7 runs (4 atoms, 3,744 k-points, spin-polarised, 1 step): 4 to 15 s each on 16 vCPUs, summing to 61 s."]}}